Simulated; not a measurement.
{"formula": "SrNb2O6", "space_group": "P6_3/mcm", "property": "refractive index and optical absorption", "method": {"name": "r²SCAN by independent particles, moved to HSE06's gap, without excitons, local fields, phonons or spin–orbit coupling", "program": "dft", "known_error": "In our tests on 54 crystals with direct gaps over 1.2 eV, it missed the refractive index measured below the gap by 3% on average, while Abbe numbers were about a quarter too high, and absorption near the edge was often only half the measured."}, "notes": ["The onsets share the error of HSE06's gap. In our tests on 35 oxides of early transition metals to which it gave over 4 eV, HSE06's gap was always wider than the measured one, mostly an edge of absorption, by 1.0 eV on average.", "The remaining notes are on the crystal's structure and ground state.", "In a wide-gap oxide of Ti, V, Nb, Ta, Mo or W, the gap in r²SCAN is typically 0 to 15% below the measured edge of absorption, by our tests."], "values": {"refractive_index_at_long_wavelengths": 2.03, "electronic_permittivity": 4.1, "refractive_index_at_589_nm": 2.08, "refractive_index_at_589_nm_by_polarisation": {"across c": 2.12, "along c": 1.98}, "birefringence_at_long_wavelengths": 0.131, "birefringence_at_589_nm": 0.145, "abbe_number": 29, "onset_of_direct_absorption_at_1_per_μm_eV": 5.38, "onset_above_band_gap_eV": 0.15, "onset_of_direct_absorption_at_10_per_μm_eV": 5.46, "direct_absorption_at_589_nm_per_μm": 0, "efficiency_of_an_ideal_solar_cell_0.5_μm_thick_by_direct_absorption_percent": 0.0}, "structure": {"cell": {"a": 5.301, "c": 10.715}, "sites": [["Sr", "2a", 0, 0, 0.25], ["Nb", "4d", "1/3", "2/3", 0], ["O", "12k", 0.3802, 0, 0.1023]], "relaxed_in": "r²SCAN", "starting_structure": "a calculated one from the Open Quantum Materials Database"}, "ground_state": {"method": "r²SCAN", "program": "dft", "energy_above_hull_meV_per_atom": 39, "magnetic_order": "none"}, "notes_on_the_results": {"notes": ["Every transition is moved up by 1.07 eV, which makes the least direct gap 5.26 eV, as in HSE06. The band gap in HSE06 is 5.23 eV, and without phonons nothing is absorbed between the two.", "The transition across r²SCAN's least direct gap, at M, is weak: its Kane energy 2|p|²/m is 0.06 eV, as a mean over polarisations (0.00 across c and 0.17 along c). The first transition at that point whose mean Kane energy is 1 eV or more lies 0.36 eV higher.", "Some polarisation reaches 1 per μm at 5.28 eV, and at 5.39 eV all of them do, a spread of 0.11 eV. By axis, it is first reached at 5.39 eV across c and 5.28 eV along c.", "Up to 12 eV, the mean ε₂, smoothed, has peaks of 7.8 at 6.4 eV and 5.5 at 10.4 eV.", "The remaining notes are on the crystal's structure and ground state.", "The crystal lies 39 meV per atom above another structure of this formula, a measured one (COD 1530911) in space group P2_1/c."]}, "run_times": {"this_property": ["HSE06 single point with band energies (18 atoms, 32 k-points, bands at 3 k-points): 20 s on 16 vCPUs (AMD EPYC).", "r²SCAN single point with independent-particle optics, 2 runs (18 atoms, 81 k-points): 14 s (1 k-point for the optics, 62 empty bands) and 4.5 min (86 empty bands) on 4 vCPUs (AMD EPYC).", "Together these used 24 vCPU-minutes."]}}